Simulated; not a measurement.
{"material": "PtAl₂ on 3C-SiC(001)", "family": "contacts to silicon carbide", "design": {"semiconductor": "3C-SiC", "face": "(001)", "contact": "PtAl2"}, "name": "PtAl₂ on 3C-SiC(001)", "semiconductor": "3C-SiC", "semiconductor_face": "(001)", "contact": "PtAl2", "contact_structure": "relaxed from COD 9009032", "contact_space_group": "Fm-3m", "spin": "none, so any magnetic order is left out", "terminating_element": null, "segregated_element": null, "method": "Periodic cells of alternating semiconductor and contact, each with two interfaces and its own orientation of the contact, which takes the strain. The learned potential PET-MAD chose each cell's endings and arrangement. Our DFT code then relaxed all but the semiconductor's middle in r²SCAN (PAW, 480 eV). A barrier joins r²SCAN's Fermi level to the bulk's HSE06 band edges through the electrostatic potential in that middle, with spin–orbit coupling in the valence edge. It and the interface energy are means of the cell's two interfaces. The interface energy is against the bulk semiconductor and the strained contact, whose strain energy is the learned potential's, at the chemical potentials given, which are in the middle of any range that is left free, and against the pure element for any added atoms. That with no reservoir has each cell at the potentials that favour it least, of those that the two crystals allow. A relaxation has settled once its forces are under 0.12 eV/Å and the next step promises under 0.03 eV, or once they are under 0.35 eV/Å and two steps have gained under 0.03 eV.", "check_against_measurements": {"summary": "This method failed its comparison with measurements on such contacts. Against 8 published barriers of cleanly laid or reacted contacts on bare 6H-SiC, it was 0.39 eV off (root mean square), and 0.18 eV too high on average. Seven more, on oxygen-covered 3C-SiC, were 0.71 eV too low. Over all 15, the difference between two contacts was 0.51 eV off, which is worse than the 0.41 eV of predicting none, and had the right sign in only 12 of 23 pairs that differ by 0.2 eV or more. Most compounds, and interface energies, are unchecked. The calculated gaps are 0.11 to 0.14 eV under the measured ones in Hara's thesis (Kyoto University). So these values are this method's, and aren't known to be a real contact's.", "properties": {}}, "notes": ["with one cell, the barrier is that of the arrangement found, and another search could give a different one", "every interface is clean and at 0 K; the search lets the outer 3 to 4 Å of each crystal mix, which for a reactive metal can take up most or all of the contact, as that may be only 11 Å thick", "the search is short and can miss the lowest arrangement, and the barriers have no image lowering or band bending", "the k-mesh is shifted to leave out the zone's centre, so states at a band's very edge aren't sampled; a negative barrier means that the Fermi level lies in the band, and its size is rough", "VASP supplied the band edges' small steps from the k-mesh to the true extrema, and the spin–orbit shift"], "electron_barrier_eV": 0.97, "hole_barrier_eV": 1.26, "hse06_band_gap_eV": 2.22, "interface_energy_J_per_m2": 1.45, "interface_energy_with_no_reservoir_J_per_m2": 2.97, "values_are": "means over the cells", "cells_without_a_result": 0, "barrier_standard_error_eV": 0.27, "barrier_standard_error_is": "from the 0.27 eV by which such a contact's cells usually scatter", "chemical_potentials_against_the_elements_eV": {"Si": -0.36, "C": -0.36, "Pt": -1.45, "Al": -0.73}, "cells": [{"contact_face": "(100)", "contact_strains_percent": [4.3, 4.3], "area_angstrom2": 37.9, "formula": "C40Al16Pt12Si44", "electron_barrier_eV": 0.97, "hole_barrier_eV": 1.26, "interface_energy_J_per_m2": 1.45, "k_mesh": [4, 4, 1], "largest_force_eV_per_angstrom": 0.036, "relaxation_settled": true, "thickest_mixed_layer_angstrom": 0.0, "contact_atoms": 28, "contact_atoms_over_3.6_angstrom_from_the_semiconductors": 14, "structure_from_the_learned_potential": {"lattice_angstrom": [[6.157, 0.0, 0.0], [0.0, 6.157, 0.0], [1.519, -1.564, 36.657]], "species": ["Pt", "Pt", "Al", "Al", "Al", "Al", "Pt", "Pt", "Pt", "Si", "Si", "Si", "Si", "C", "C", "C", "C", "Si", "Si", "Si", "Si", "C", "C", "C", "C", "Si", "Si", "Si", "Si", "C", "C", "C", "C", "Si", "Si", "Si", "Si", "C", "C", "C", "C", "Si", "Si", "Si", "Si", "C", "C", "C", "C", "Si", "Si", "Si", "Si", "C", "C", "C", "C", "Si", "Si", "Si", "Si", "C", "C", "C", "C", "Si", "Si", "Si", "Si", "C", "C", "C", "C", "Si", "Si", "Si", "Si", "C", "C", "C", "C", "Si", "Si", "Si", "Si", "C", "C", "C", "C", "Si", "Si", "Si", "Si", "Pt", "Pt", "Pt", "Al", "Al", "Al", "Al", "Pt", "Pt", "Al", "Al", "Al", "Al", "Pt", "Pt", "Al", "Al", "Al", "Al"], "cartesian_positions_angstrom": [[0.003, 1.555, -14.994], [3.082, 4.634, -14.932], [4.656, 3.003, -13.494], [1.502, 3.003, -13.493], [4.661, 0.105, -13.492], [1.498, 0.102, -13.492], [6.157, 4.628, -12.191], [3.079, 1.552, -12.112], [3.079, 4.631, -12.103], [4.883, 1.544, -10.403], [1.272, 1.543, -10.403], [1.538, 4.622, -10.32], [4.617, 4.623, -10.318], [1.519, 3.076, -9.257], [4.636, 3.077, -9.257], [1.52, 0.011, -9.256], [4.636, 0.011, -9.256], [3.078, 3.066, -8.198], [3.078, 0.02, -8.198], [-0.001, 3.089, -8.153], [0.0, 6.156, -8.154], [3.077, 4.621, -7.106], [3.078, 1.543, -7.084], [-0.001, 1.543, -7.072], [-0.0, 4.622, -7.063], [4.61, 4.62, -5.994], [1.546, 4.62, -5.993], [4.615, 1.541, -5.989], [1.541, 1.541, -5.989], [1.542, 0.001, -4.899], [1.542, 3.081, -4.899], [4.614, 0.001, -4.899], [4.614, 3.081, -4.899], [3.079, 3.079, -3.81], [3.079, 0.0, -3.81], [6.157, 3.079, -3.81], [6.157, 0.0, -3.81], [3.079, 4.618, -2.721], [3.079, 1.539, -2.721], [6.157, 4.618, -2.721], [6.157, 1.539, -2.721], [4.618, 1.539, -1.633], [4.618, 4.618, -1.633], [1.539, 1.539, -1.633], [1.539, 4.618, -1.633], [4.618, 3.079, -0.544], [4.618, 0.0, -0.544], [1.539, 3.079, -0.544], [1.539, 0.0, -0.544], [0.0, 0.0, 0.544], [0.0, 3.079, 0.544], [3.079, 0.0, 0.544], [3.079, 3.079, 0.544], [0.0, 1.539, 1.633], [0.0, 4.618, 1.633], [3.079, 1.539, 1.633], [3.079, 4.618, 1.633], [1.539, 4.618, 2.721], [1.539, 1.539, 2.721], [4.618, 4.618, 2.721], [4.618, 1.539, 2.721], [1.539, 0.0, 3.81], [1.539, 3.079, 3.81], [4.618, 0.0, 3.81], [4.618, 3.079, 3.81], [3.079, 3.077, 4.898], [3.08, -0.001, 4.902], [6.157, 3.077, 4.898], [6.157, -0.002, 4.902], [6.156, 1.541, 5.989], [3.079, 4.613, 5.989], [6.157, 4.613, 5.989], [3.079, 1.541, 5.989], [1.539, 1.539, 7.08], [1.54, 4.612, 7.079], [4.618, 4.606, 7.084], [4.618, 1.543, 7.084], [4.618, 6.153, 8.152], [1.54, 6.153, 8.16], [1.54, 3.075, 8.175], [4.618, 3.074, 8.196], [3.085, 6.152, 9.242], [6.152, 6.151, 9.243], [3.063, 3.072, 9.288], [0.018, 3.072, 9.288], [3.072, 1.514, 10.347], [0.008, 4.63, 10.346], [0.008, 1.514, 10.347], [3.071, 4.631, 10.346], [4.619, 4.612, 11.405], [4.619, 1.532, 11.407], [1.541, 1.267, 11.489], [1.541, 4.877, 11.492], [4.61, 3.072, 13.19], [1.532, 3.072, 13.201], [4.608, 6.146, 13.278], [0.082, 1.492, 14.576], [0.082, 4.65, 14.581], [2.978, 1.493, 14.581], [2.976, 4.651, 14.582], [4.606, 3.072, 16.022], [1.527, 6.15, 16.084], [6.122, 1.556, 17.453], [3.085, 4.588, 17.454], [6.124, 4.589, 17.454], [3.086, 1.559, 17.455], [1.525, 3.071, 18.88], [4.604, 6.15, 18.866], [3.085, 1.552, 20.289], [6.116, 4.589, 20.289], [3.087, 4.591, 20.289], [6.118, 1.554, 20.288]]}, "structure_relaxed_in_r2scan": {"lattice_angstrom": [[6.157, 0.0, 0.0], [0.0, 6.157, 0.0], [1.524, -1.555, 36.709]], "species": ["Pt", "Pt", "Al", "Al", "Al", "Al", "Pt", "Pt", "Pt", "Si", "Si", "Si", "Si", "C", "C", "C", "C", "Si", "Si", "Si", "Si", "C", "C", "C", "C", "Si", "Si", "Si", "Si", "C", "C", "C", "C", "Si", "Si", "Si", "Si", "C", "C", "C", "C", "Si", "Si", "Si", "Si", "C", "C", "C", "C", "Si", "Si", "Si", "Si", "C", "C", "C", "C", "Si", "Si", "Si", "Si", "C", "C", "C", "C", "Si", "Si", "Si", "Si", "C", "C", "C", "C", "Si", "Si", "Si", "Si", "C", "C", "C", "C", "Si", "Si", "Si", "Si", "C", "C", "C", "C", "Si", "Si", "Si", "Si", "Pt", "Pt", "Pt", "Al", "Al", "Al", "Al", "Pt", "Pt", "Al", "Al", "Al", "Al", "Pt", "Pt", "Al", "Al", "Al", "Al"], "cartesian_positions_angstrom": [[0.0, 1.55, -15.026], [3.079, 4.628, -14.945], [4.618, 2.983, -13.597], [1.54, 2.983, -13.597], [4.621, 0.112, -13.597], [1.537, 0.112, -13.597], [6.157, 4.625, -12.208], [3.079, 1.545, -12.163], [3.079, 4.624, -12.119], [4.864, 1.54, -10.407], [1.292, 1.541, -10.408], [1.541, 4.619, -10.302], [4.616, 4.619, -10.302], [1.519, 3.073, -9.265], [4.638, 3.073, -9.265], [1.518, 0.008, -9.265], [4.638, 0.008, -9.264], [3.078, 3.067, -8.2], [3.078, 0.013, -8.201], [-0.0, 3.086, -8.155], [0.0, 6.151, -8.154], [3.079, 4.619, -7.103], [3.078, 1.54, -7.094], [-0.0, 1.541, -7.076], [-0.0, 4.618, -7.064], [4.611, 4.618, -5.993], [1.546, 4.618, -5.994], [4.615, 1.54, -5.993], [1.541, 1.54, -5.994], [1.542, 0.001, -4.901], [1.542, 3.078, -4.901], [4.615, 0.001, -4.901], [4.615, 3.078, -4.901], [3.079, 3.079, -3.81], [3.079, 0.0, -3.81], [6.157, 3.079, -3.81], [6.157, 0.0, -3.81], [3.079, 4.618, -2.721], [3.079, 1.539, -2.721], [6.157, 4.618, -2.721], [6.157, 1.539, -2.721], [4.618, 1.539, -1.633], [4.618, 4.618, -1.633], [1.539, 1.539, -1.633], [1.539, 4.618, -1.633], [4.618, 3.079, -0.544], [4.618, 0.0, -0.544], [1.539, 3.079, -0.544], [1.539, 0.0, -0.544], [0.0, 0.0, 0.544], [0.0, 3.079, 0.544], [3.079, 0.0, 0.544], [3.079, 3.079, 0.544], [0.0, 1.539, 1.633], [0.0, 4.618, 1.633], [3.079, 1.539, 1.633], [3.079, 4.618, 1.633], [1.539, 4.618, 2.721], [1.539, 1.539, 2.721], [4.618, 4.618, 2.721], [4.618, 1.539, 2.721], [1.539, 0.0, 3.81], [1.539, 3.079, 3.81], [4.618, 0.0, 3.81], [4.618, 3.079, 3.81], [3.078, 3.077, 4.9], [3.079, -0.001, 4.903], [6.158, 3.077, 4.9], [6.157, -0.001, 4.903], [6.157, 1.542, 5.993], [3.078, 4.613, 5.992], [6.158, 4.613, 5.993], [3.078, 1.542, 5.992], [1.539, 1.54, 7.084], [1.539, 4.614, 7.084], [4.618, 4.608, 7.085], [4.618, 1.546, 7.085], [4.618, 6.155, 8.153], [1.539, 6.155, 8.167], [1.539, 3.077, 8.185], [4.618, 3.077, 8.194], [3.085, 6.156, 9.244], [6.149, 6.156, 9.245], [3.066, 3.077, 9.291], [0.012, 3.077, 9.292], [3.071, 1.517, 10.354], [0.006, 4.637, 10.355], [0.007, 1.517, 10.355], [3.071, 4.637, 10.354], [4.617, 4.615, 11.392], [4.617, 1.538, 11.392], [1.539, 1.29, 11.498], [1.539, 4.863, 11.498], [4.611, 3.077, 13.207], [1.534, 3.076, 13.251], [4.611, 6.155, 13.298], [0.096, 1.536, 14.685], [0.095, 4.615, 14.685], [2.966, 1.533, 14.685], [2.966, 4.618, 14.685], [4.608, 3.075, 16.032], [1.528, 6.154, 16.113], [6.113, 1.558, 17.53], [3.097, 4.589, 17.53], [6.114, 4.59, 17.53], [3.098, 1.56, 17.53], [1.526, 3.073, 18.898], [4.605, 6.152, 18.897], [3.088, 1.564, 20.264], [6.119, 4.581, 20.265], [3.089, 4.582, 20.265], [6.119, 1.565, 20.265]]}}], "notes_on_the_results": {"notes": ["the search could add or remove atoms at the chemical potentials given, as if from a reservoir, and the interface energy includes what that gained; had the two crystals been their only source, with pure elements left over, the same cells would give 2.97 J/m², or less if those elements reacted in turn"]}, "run_times": ["structure search with the learned potential PET-MAD, 2 runs (112 to 158 atoms): 446 to 1,043 s each on 16 vCPUs (AMD EPYC, Intel Xeon).", "r²SCAN relaxation in our DFT code (112 atoms): 103 s on 16 vCPUs (AMD EPYC).", "r²SCAN single point in our DFT code (112 atoms): 214 s on 16 vCPUs (Intel Xeon)."]}